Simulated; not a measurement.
{"formula": "V2Ni6Cu", "space_group": "P4_2/mnm", "property": "electric field gradients and quadrupole couplings", "method": {"name": "r²SCAN", "program": "our DFT code", "known_error": "In our tests on 74 crystals, 83 quadrupole couplings of various elements lay typically 10% from the measured ones, and within 25% four times in five, though small ones can be far off."}, "notes": ["The gradients are for atoms at rest. Vzz is the tensor's principal value of largest size. A coupling is the size of eQVzz/h, for the isotope's tabulated quadrupole moment Q (Stone, IAEA, INDC(NDS)-0833, 2021). A site's number counts its element's sites in the structure's order."], "caution": "Some of these results are doubtful; see the notes after them.", "structure": {"cell": {"a": 7.491, "c": 3.511}, "sites": [["V", "4f", 0.3225, 0.3225, 0], ["Ni", "4g", 0.3385, 0.6615, 0], ["Ni", "8i", 0.0051, 0.6684, 0], ["Cu", "2a", 0, 0, 0]], "relaxed_in": "r²SCAN", "starting_structure": "a calculated one from the Alexandria database"}, "values": {"sites": {"V": {"Vzz_1e21_V_per_m2": 0.93, "asymmetry": 0.44, "isotope": "51V", "quadrupole_coupling_size_MHz": 1.16, "highest_NQR_line_MHz": 0.245}, "Ni1": {"Vzz_1e21_V_per_m2": -1.9, "asymmetry": 0.34, "isotope": "61Ni", "quadrupole_coupling_size_MHz": 7.43, "highest_NQR_line_MHz": 3.79}, "Ni2": {"Vzz_1e21_V_per_m2": 1.36, "asymmetry": 0.35, "isotope": "61Ni", "quadrupole_coupling_size_MHz": 5.31, "highest_NQR_line_MHz": 2.71}, "Cu": {"Vzz_1e21_V_per_m2": -2.96, "asymmetry": 0.16, "Vzz_axis": "at right angles to c", "isotope": "63Cu", "quadrupole_coupling_size_MHz": 15.7, "highest_NQR_line_MHz": 7.9}}}, "ground_state": {"method": "r²SCAN", "program": "our DFT code", "energy_above_hull_meV_per_atom": 53, "magnetic_order": "none"}, "notes_on_the_results": {"notes": ["By Löwdin's projections, Cu's d orbitals hold 9.68 electrons, and dxy + dx²−y² − (dxz + dyz)/2 − dz² is −0.03, with z along the axis of Vzz. These counts move charge from anions to cations, so they compare only between sites with like neighbours, and to about 0.03 electron. A positive imbalance makes Vzz more positive, but uneven p orbitals, which aren't counted, often outweigh it.", "The gradient at Ni1 and Ni2 is less sure than the known error says. In our repeats of gradients over 0.3 × 10²¹ V/m² that passed our other checks, our DFT code's and VASP's sizes differed by over a quarter at 17 of 48 sites of Ni and 12 of 44 of Ir, against 4% of all others.", "At V, Ni1 and Ni2, a coarser mesh of k-points may change the gradient by up to a quarter, or by 0.04 × 10²¹ V/m² where it is small."]}, "run_times": {"this_property": ["Our DFT code, r²SCAN single point with electric field gradients (18 atoms, 980 k-points): 44 s on 16 vCPUs (Intel Xeon).", "Our DFT code, r²SCAN single point with electric field gradients (18 atoms, 448 k-points): 98 s on 4 vCPUs (Intel Xeon).", "Our DFT code, r²SCAN single point (18 atoms, 448 k-points): 2.3 min on 4 vCPUs (Intel Xeon).", "Together these used 27 vCPU-minutes."]}}